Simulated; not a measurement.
{"formula": "Ba7Zr(BO3)6", "space_group": "R-3", "property": "doping limits", "method": {"name": "r²SCAN supercells of the charged native defects, at one k-point, corrected for their size, and set against HSE06's band edges", "program": "VASP 6.6.1, with our DFT code for the band edges and the permittivity, and pydefect 0.10.1 for the correction", "known_error": "Where two crystals' limits differed by 0.75 eV or more, the one with the lower value had reached the higher measured carrier density in 26 of 26 p-type pairs, mostly against three oxides, and 36 of 47 n-type ones, and in wide gaps the limits can be too hopeful by 0.7 eV or more."}, "notes": ["The limits are from vacancies of Ba, Zr, B and O; the vacancy of a whole BO₃ ion; interstitial Ba, Zr, B and O; the antisites O on Ba, O on Zr, O on B, Ba on O, Zr on O, Zr on Ba, Zr on B, B on O, Ba on Zr and B on Zr. Net charges are in brackets, with any spin. With its electrons paired, each is taken at its usual charges, or, if it has none, at growing charges of both signs, up to one that is too great for it, and beyond 4 only as far as its ions' full charges lead. Unpaired electrons are tried where one of those states has a level for them. A listed state needn't be the defect's stable one anywhere in the gap, and at a high charge may include carriers that the host traps beside it. No molecular ion was calculated as an interstitial. The supercell has 64 atoms, and its images lie 10.0 Å apart. There, at one mean-value k-point, away from Γ, VASP relaxed 145 defect structures with PBEsol, and then, with r²SCAN, each defect's best at each charge that it held. A relaxation stops, often at its first step in the second functional, once it is predicted to gain under 4 meV more in the first or 8 meV in the second, and that gain is counted. One that runs out of steps may have up to 50 meV left. The size correction (after Kumagai and Oba) uses a static permittivity of 12.1 to 12.5 by axis.", "A limit is the Fermi level at which the first of these native defects costs nothing, and says nothing of whether a dopant dissolves or is shallow.", "Aligned by the mean electrostatic potential, HSE06's valence-band top lies 0.82 eV below r²SCAN's, and its conduction-band bottom 0.39 eV above r²SCAN's, whose gap is 4.53 eV with the supercell's settings. HSE06 can make a gap this wide too narrow, and both limits too hopeful. In our tests the limits were up to 0.7 eV too hopeful in main-group oxides and nitrides, and the gaps fell shortest in salts, while those of titanates and a tantalate were about right. The chemical potentials are bounded by the crystal's competing phases, calculated in our DFT code with r²SCAN at 0 K, and by O₂ at 1000 K and 1 bar, with free energies from CODATA and the NIST-JANAF tables. Any lower form of its own formula is ignored.", "The remaining notes are on the crystal's structure and ground state.", "The gap in r²SCAN is typically 20 to 30% too narrow, by our tests."], "structure": {"cell": {"a": 13.146, "c": 9.697}, "sites": [["Ba", "3a", 0, 0, 0], ["Ba", "18f", 0.0396, 0.4667, 0.309], ["Zr", "3b", 0, 0, 0.5], ["B", "18f", 0.0583, 0.1952, 0.248], ["O", "18f", -0.0032, 0.7459, 0.7961], ["O", "18f", 0.0382, 0.1495, 0.3839], ["O", "18f", 0.0443, 0.8656, 0.1677]], "relaxed_in": "r²SCAN", "starting_structure": "a guess, made by putting other elements into another crystal's structure, and relaxing or resizing it with learned potentials"}, "values": {"host_band_gap_eV": 5.74, "p_type_limit_above_valence_band_eV": 1.46, "n_type_limit_below_conduction_band_eV": 1.3, "growth_for_these_limits": "the best for each doping", "are_only_lower_bounds": true}, "ground_state": {"method": "r²SCAN", "program": "our DFT code", "energy_above_hull_meV_per_atom": 0, "magnetic_order": "none"}, "notes_on_the_results": {"notes": ["p-type limit: 1.46 eV, counted from the valence-band top into the gap. With the Fermi level there, Zr on Ba (2+) costs nothing. This is in the growth that favours p-type doping most, with chemical potentials, counted from the elements at 0 K, of −5.41 eV for Ba, −9.85 eV for Zr, −5.23 eV for B and −1.10 eV for O, in equilibrium with O₂ gas at 1000 K and 1 bar, solid Ba₃(BO₃)₂ from our own calculations and solid BaB₂O₄ from the Materials Project. The limit depends on how stable solid Ba₃(BO₃)₂ really is, for which only a predicted structure was used.", "In that growth, with the Fermi level at the valence-band top, the formation energies, in the order in which the donors would pin it, are −2.92 eV for Zr on Ba (2+), −1.03 eV for the O vacancy (2+), −1.93 eV for Ba on O (4+), −1.36 eV for the BO₃ vacancy (3+), −1.12 eV for interstitial B (3+), 1.71 eV for interstitial Zr (4+), 1.49 eV for Ba on O (3+, spin 1/2), 1.34 eV for the BO₃ vacancy (2+, spin 1/2), 1.96 eV for interstitial B (2+, spin 1/2), 3.48 eV for interstitial Zr (3+, spin 1/2), 4.87 eV for Zr on O (4+), 4.10 eV for B on O (3+), 1.77 eV for Zr on B (+), 1.81 eV for the O vacancy (+, spin 1/2), 2.42 eV for Zr on Ba (+, spin 1/2), 6.15 eV for Ba on O (2+), 6.71 eV for B on O (2+, spin 1/2), 3.86 eV for O on B (+), 6.09 eV for O on Ba (+, spin 1/2) and 9.71 eV for B on O (+). For interstitial Ba (2+), a lower form of interstitial Zr (4+), a lower form of Ba on O (2+), a lower form of Ba on O (4+), Zr on O (2+), a lower form of Zr on O (4+), Zr on O (6+), Zr on O (5+), Zr on O (3+), a lower form of B on O (3+) and B on O (5+) there is only a rough estimate from PBEsol, by which each would pin the Fermi level later. Zr on Ba (2+) has 6 O at 2.13 Å, where Ba had 6 O at 2.67 Å.", "n-type limit: 1.30 eV, counted from the conduction-band bottom into the gap. With the Fermi level there, Ba on Zr (2−) costs nothing. This is in the growth that favours n-type doping most, with chemical potentials, counted from the elements at 0 K, of −2.18 eV for Ba, −2.59 eV for Zr, −0.30 eV for B and −4.40 eV for O, in equilibrium with solid BaZr(BO₃)₂ from the Materials Project, solid ZrB₂ from the Materials Project and solid BaZrO₃ from the Materials Project.", "In that growth, with the Fermi level at the conduction-band bottom, the formation energies, in the order in which the acceptors would pin it, are −2.60 eV for Ba on Zr (2−), −4.48 eV for the Zr vacancy (4−), −1.98 eV for the Ba vacancy (2−), −1.32 eV for the B vacancy (3−), −0.70 eV for interstitial O (2−), −1.21 eV for O on Ba (4−), −0.10 eV for the Zr vacancy (3−, spin 1/2), 0.82 eV for O on Zr (4−), 0.77 eV for B on O (3−), 0.43 eV for B on Zr (−), 1.48 eV for O on Ba (3−, spin 1/2), 1.34 eV for B on O (2−, spin 1/2), 1.73 eV for the B vacancy (2−, spin 1/2), 4.10 eV for O on Zr (3−, spin 1/2), 3.28 eV for O on Ba (2−), 8.70 eV for Ba on O (4−), 2.29 eV for interstitial O (−, spin 1/2), 2.40 eV for the Ba vacancy (−, spin 1/2), 9.97 eV for Zr on O (4−), 7.55 eV for Ba on O (3−, spin 3/2), 2.58 eV for Ba on Zr (−, spin 1/2), 5.50 eV for O on B (2−, spin 1/2), 2.99 eV for B on O (−), 9.63 eV for Zr on O (3−, spin 1/2), 8.08 eV for Ba on O (2−), 8.91 eV for O on Zr (2−, spin 1), 9.15 eV for Zr on O (2−), 7.27 eV for O on Ba (−, spin 1/2), 8.15 eV for Ba on O (−, spin 1/2), 8.88 eV for O on B (−) and 9.21 eV for Zr on O (−, spin 1/2). Where a defect costs more at a greater charge, by these energies it never takes that charge with the Fermi level in the gap. For a lower form of O on Ba (4−), O on Zr (6−), O on B (3−), O on B (5−), a lower form of Zr on O (2−), a lower form of Zr on O (4−) and a lower form of Zr on O (3−, spin 1/2) there is only a rough estimate from PBEsol, by which each would pin the Fermi level later. Ba on Zr (2−) has 9 O at 2.69 to 3.01 Å and 3 B at 3.15 Å, where Zr had 6 O at 2.10 Å and 3 B at 3.34 Å, and lies 0.6 Å off the site, and 3 O atoms have moved 0.9 Å away from the defect's site.", "O on Ba (2+), O on Zr (2+), O on Zr (+), O on B (3+) and O on B (2+) are left out, since each doesn't hold that charge here, and takes electrons from the valence band or from distant atoms. O on Zr (−) is left out, since it gave no energy, so a limit may in truth lie deeper in the gap. Whether a defect holds a charge was tested only in PBEsol or r²SCAN, so a state that is left out might be held with the Fermi level between r²SCAN's band edge and HSE06's. A hole or an electron in a wide orbital that is made of a band's own states is taken to move with that band's edge from r²SCAN to HSE06. The formation energies above include that change, which is 0.82 eV for O on Ba (+, spin 1/2), 0.39 eV for Zr on Ba (+, spin 1/2), 0.82 eV for the Zr vacancy (3−, spin 1/2), 0.82 eV for O on Zr (2−, spin 1), 0.82 eV for Ba on Zr (−, spin 1/2) and 0.39 eV for Zr on O (3−, spin 1/2)."]}, "run_times": {"this_property": ["Our DFT code, r²SCAN single point (32 atoms, 3×3×3 k-mesh): 19 s on 4 vCPUs (Intel Xeon).", "Our DFT code, HSE06 single point with band energies (32 atoms, 3×3×3 k-mesh, bands at 1 k-point): 2.6 min on 16 vCPUs (AMD EPYC).", "Our DFT code, r²SCAN single point with band energies (32 atoms, 54 k-points, bands at 4 k-points): 10 s on 16 vCPUs (AMD EPYC).", "Our DFT code, r²SCAN DFPT Γ-point phonons, permittivity and Born charges with their ground state (32 atoms, 3×3×3 k-mesh, further k-points of its own for the field's response): 58 s on 16 vCPUs (AMD EPYC).", "pydefect, finite-size charge corrections, 202 runs: 2 to 4 s each on 4 vCPUs, summing to 9.1 min.", "Its runs, timed or not, include those on the perfect crystal, and any on an element, but not those behind its hull of competing phases."]}}